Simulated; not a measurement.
{"material": "perovskite CaTiO₃ with 1 Bi for Ca and 1 Na for Ca in 8 formula units, in the lowest arrangement found, stress-free", "wanted": "its permittivity, soft modes and gap, as a capacitor's dielectric", "series": ["perovskite ATiO₃ with 1 Bi for A and 1 Na for A in 8 formula units, in the lowest arrangement found, stress-free: A changes", "perovskite CaTiO₃ with 1 M for Ca and 1 Na for Ca in 8 formula units, in the lowest arrangement found, stress-free: M changes", "perovskite CaTiO₃ with 1 Bi for Ca and 1 M for Ca in 8 formula units, in the lowest arrangement found, stress-free: M changes", "perovskite CaTiO₃ with 1 Bi for Ca in 8 formula units, made neutral, in the lowest arrangement found, stress-free: what makes it neutral changes"], "method": "Plane-wave PAW DFT in VASP 6.6.1 (a patched build, r10 and r13), at 0 K and without spin, in a neutral periodic cell, Ca₆BiNaTi₈O₂₄. It has a cutoff of 600 eV, mostly the GW potentials, a correction for Pulay stress, and 8 k-points, moved a quarter of a step off Γ. The learned potential PET-MAD relaxed all 3 distinct arrangements of the added and missing atoms. It then searched for distortions from 40 shaken starts, and PBEsol relaxed its lowest 3 minima and went on from the lowest. Each functional relaxed the atoms and the lattice itself, and went on downhill wherever a vibration at Γ was unstable, alone or with a strain, whose stiffness was taken from the learned potential. So only distortions with this cell's period were tried. Force constants are by central differences: along all 117 directions in PBEsol, and along the soft and polar ones (21 in r²SCAN+rVV10 and 23 in the LDA) in the others, with PBEsol's between the rest. Optical permittivities and Born charges are by perturbation theory, which VASP doesn't have for meta-GGAs. So each permittivity that is labelled r²SCAN+rVV10 has that functional's structure and forces, but PBEsol's optical part and Born charges on that structure. For fields of 1 MV/cm, the atoms are relaxed at fixed strain under the field's forces on their zero-field Born charges, with the symmetry that the field leaves. Gaps are on a finer mesh through Γ. A hybrid's is for the r²SCAN+rVV10 structure, as PBEsol's gap there plus the hybrid's change from it on a coarse mesh. The dielectric-dependent hybrid is PBE0 with its share of exact exchange set to 1 over PBEsol's mean optical permittivity there. In r²SCAN+rVV10 the force on an atom of Na has a numerical ripple as it crosses the real-space grid. That was measured by sliding the whole crystal rigidly, at one k-point, and taken off the force constants, though some of it remains in the structure and in the values in a field. ", "definitions": "Permittivities are relative and at fixed strain, for one domain with classical ions at 0 K, and have no part from moving walls, hopping defects or carriers. a, b and c are the conventional axes of the ideal perovskite structure, as this cell deforms them. Where it shears them, values along a, b and c are along the three perpendicular directions that lie nearest to them. A mean is a third of the trace. A numerical range is for every force constant being 0.1 eV/Å² stiffer or softer, and a permittivity is given as over a value where a direction that carries a dipole is too flat to resolve. The permittivity between two fields is the change in electric displacement over the change in field, each applied to the relaxed cell. An axis's soft mode is the lowest transverse vibration that gives at least a tenth of the ions' permittivity along it, or else the one that gives most. Where several give about a tenth, a slight change in the forces can change which that is. A negative frequency is an imaginary one. A polar distortion is one that allows a polarisation which the ions on their ideal sites wouldn't, and may be only a dopant's off-centring. Shifts are from the nearest ideal sites, less the anions' mean shift. Their polarisation has no part from the electrons, and includes that of the atoms that move around a dopant or vacancy, which isn't ferroelectricity. Space groups hold within 0.012 Å, and coordinations are Hoppe's effective ones. A cell's framework is the bonds of the cations on Ti's sites, up to 1.3 times each one's mean length. The cell counts as its phase while it keeps most of the ideal framework's bonds, gains few others, and keeps roughly its shape, so it may be tilted, distorted, or rebuilt around a dopant.", "known_errors": ["Against measurements, where the first method is judged by marks that were set beforehand. In these checks alone, a cell with any polar distortion counts as having a 1/ε of 0, since none of the measured crystals is ferroelectric.", "1/ε of titanates and KTaO₃ at room temperature, in r²SCAN+rVV10, PBEsol and the LDA: 5 values are off by a mean 46%, 61% and 32%, or with signs −43%, −61% and −12% (mark 20%). That misses. Scored again afterwards, with each polar cell's own permittivity: 5 values are off by a mean 36%, 42% and 32%, or with signs −33%, −41% and −12%.", "1/ε of rutile, titanates and BaZrO₃ under 50 K, in r²SCAN+rVV10, PBEsol and the LDA: 6 values are off by a mean 32%, 49% and 31%, or with signs −27%, −49% and −2.7% (mark 20%). That misses.", "1/ε between undoped oxides or their axes, in r²SCAN+rVV10, PBEsol and the LDA: 20 changes are off by 23%, 24% and 26% of their mean size (mark 50%); the sign is right in 20, 20 and 20 of 20 (mark 80%). That passes. Scored again afterwards, with each polar cell's own permittivity: 20 changes are off by 24%, 26% and 26% of their mean size; the sign is right in 20, 19 and 20 of 20.", "1/ε with doping or alloying, in rutile, perovskites and MgO, where Al in rutile has only a sign, in r²SCAN+rVV10, PBEsol and the LDA: 7 changes are off by 132%, 122% and 136% of their mean size (mark 50%); the sign is right in 8, 5 and 7 of 10 (mark 80%). That misses. Scored again afterwards, with each polar cell's own permittivity: 7 changes are off by 62%, 72% and 63% of their mean size; the sign is right in 8, 6 and 7 of 10.", "Whether a crystal, alloy or strained film is ferroelectric when cold, in r²SCAN+rVV10, PBEsol and the LDA: it's right in 17, 15 and 17 of 19 (mark 80%). That passes.", "SrTiO₃'s permittivity between ±1 MV/cm at room temperature, from a fit that is probably extrapolated, and which of two directions in rutile a field lowers more, in r²SCAN+rVV10, PBEsol and the LDA: 1 value is off by 39%, 54% and 17%, or with signs 39%, 54% and 17% (mark 30%); the sign is right in 1, 1 and 1 of 1 (mark 100%). That misses.", "Undoped oxides' soft modes at room temperature, in r²SCAN+rVV10, PBEsol and the LDA: 11 values are off by a mean 17%, 27% and 15%, or with signs −14%, −27% and −9% (mark 15%). That misses.", "Undoped oxides' lattice constants at room temperature, in r²SCAN+rVV10, PBEsol and the LDA: 12 values are off by a mean 0.2%, 0.3% and 1.2%, or with signs −0.2%, −0.3% and −1.2% (mark 0.5%). That passes.", "Undoped oxides' optical permittivity, which for the first method is PBEsol's on its structure, in r²SCAN+rVV10, PBEsol and the LDA: 7 values are off by a mean 15%, 16% and 15%, or with signs 15%, 16% and 15% (mark 10%). That misses.", "Undoped oxides' gaps, mostly optical ones, in HSE06, the dielectric-dependent hybrid, r²SCAN+rVV10, PBEsol and the LDA: 18 values are off by a mean 8%, 6%, 29%, 42% and 40%, or with signs −2.6%, 3.0%, −29%, −42% and −40% (mark 10%); 11 changes are off by 38%, 20%, 38%, 48% and 43% of their mean size (mark 50%); the sign is right in 10, 11, 10, 9 and 10 of 11 (mark 80%). That passes.", "Undoped CaTiO₃'s permittivity in r²SCAN+rVV10 is about 290 to 590 along its axes, against a measured 170 at room temperature (quoted by Železný and others).", "A ferroelectric cell's permittivity is that of one frozen domain. So a dopant or strain that makes it more polar can lower it here, and yet raise it at room temperature, by bringing the Curie point nearer. No such permittivity has a check against measurements.", "A finer k-mesh moved a soft mode's force constant by up to 0.1 eV/Å² in rutile, anatase and SrTiO₃, which is about 3% of a permittivity of 100, and 30% of one of 1,000. Equivalent axes can differ by as much. Four cases were repeated whole on finer meshes, which moved their gaps by under 1%.", "In the first 63 repeats in Quantum ESPRESSO, with other potentials, PBEsol's 1/ε differed by a median 3%. Soft crystals differed more: KTaO₃'s permittivity was about 330 here and 2,500 there, and BaO's 109 and 75.", "A doped cell is one arrangement, and not an average over them. So the arrangement, and the cell's shape, can decide the sign of a change, and of a trend with the share.", "The learned potential slightly favours polar forms. Of the first 135 cells that were searched again from another seed, two ended lower, by 1 and 4 meV per formula unit. "], "doubts": ["Some of these results are doubtful; see the notes after them."], "static_permittivity_along_a_b_c": {"r²SCAN+rVV10": [327, 308, 120], "PBEsol": [344, 382, 111], "LDA": [202, 171, 115]}, "mean_static_permittivity": {"r²SCAN+rVV10": 252, "PBEsol": 279, "LDA": 163}, "principal_static_permittivities": {"r²SCAN+rVV10": [115, 308, 332], "PBEsol": [106, 349, 382], "LDA": [114, 171, 203]}, "optical_permittivity_along_a_b_c": {"PBEsol on the r²SCAN+rVV10 structure": [6.46, 6.51, 6.37], "PBEsol": [6.42, 6.5, 6.33], "LDA": [6.52, 6.55, 6.46]}, "along b (the most polarisable axis in PBEsol)": {"static_permittivity's_numerical_range": {"r²SCAN+rVV10": [272, 357], "PBEsol": [329, 456], "LDA": [160, 183]}, "permittivity_between_fields_of_±1_MV_per_cm": {"r²SCAN+rVV10": 192, "PBEsol": 197, "LDA": 142}, "polarisation_gained_in_each_field_uC_per_cm2": {"r²SCAN+rVV10": [16.89, 16.89], "PBEsol": [17.32, 17.32], "LDA": [12.46, 12.46]}, "energy_stored_in_each_field_J_per_cm3": {"r²SCAN+rVV10": [6.73, 6.73], "PBEsol": [6.67, 6.67], "LDA": [5.71, 5.71]}}, "soft_mode_along_a_b_c_per_cm": {"r²SCAN+rVV10": [67, 58, 67], "PBEsol": [69, 61, 69], "LDA": [102, 96, 133]}, "its_share_of_the_ions'_permittivity": {"r²SCAN+rVV10": [0.25, 0.32, 0.2], "PBEsol": [0.4, 0.3, 0.17], "LDA": [0.37, 0.16, 0.32]}, "the_cell's_lowest_and_highest_optical_vibration_per_cm": {"PBEsol": [61, 798]}, "gap_eV": {"r²SCAN+rVV10": 2.43, "PBEsol": 2.1, "LDA": 2.01, "HSE06": 3.41, "dielectric-dependent hybrid": 3.36}, "dielectric-dependent_hybrid's_share_of_exact_exchange": 0.155, "space_group": {"r²SCAN+rVV10": "Pm, with a polar distortion", "PBEsol": "Pm, with a polar distortion", "LDA": "Pm, with a polar distortion"}, "a_b_c_A": {"r²SCAN+rVV10": [3.816, 3.809, 3.829], "PBEsol": [3.813, 3.804, 3.829], "LDA": [3.776, 3.768, 3.787]}, "angles_deg": {"r²SCAN+rVV10": [90.0, 91.0, 90.0], "PBEsol": [90.0, 91.1, 90.0], "LDA": [90.0, 91.2, 90.0]}, "volume_per_formula_unit_A3": {"r²SCAN+rVV10": 55.63, "PBEsol": 55.52, "LDA": 53.87}, "mean_polar_shift_of_Ti_along_a_b_c_A": {"r²SCAN+rVV10": [-0.024, 0.0, 0.061], "PBEsol": [-0.029, 0.0, 0.068], "LDA": [-0.011, 0.0, 0.042]}, "polarisation_of_the_ions'_shifts_by_formal_charges_uC_per_cm2": {"r²SCAN+rVV10": 12.2, "PBEsol": 13.5, "LDA": 8.9}, "mean_angle_at_the_anions_that_join_octahedra_deg": {"r²SCAN+rVV10": 154.3, "PBEsol": 154.0, "LDA": 153.4}, "what_explains_them_in_r²SCAN+rVV10": {"by_element": {"Ca": {"mean_bond_A": 2.467, "shortest_bond_A": 2.318, "coordination": 7.7, "largest_shift_A": 0.29, "mean_PBEsol_born_charge_along_a_b_c_e": [2.43, 2.45, 2.55]}, "Bi": {"mean_bond_A": 2.462, "shortest_bond_A": 2.361, "coordination": 7.8, "largest_shift_A": 0.31, "mean_PBEsol_born_charge_along_a_b_c_e": [5.09, 4.78, 4.49]}, "Na": {"mean_bond_A": 2.504, "shortest_bond_A": 2.315, "coordination": 7.3, "largest_shift_A": 0.11, "mean_PBEsol_born_charge_along_a_b_c_e": [1.18, 1.12, 1.05]}, "Ti": {"mean_bond_A": 1.95, "shortest_bond_A": 1.867, "coordination": 5.9, "largest_shift_A": 0.12, "mean_PBEsol_born_charge_along_a_b_c_e": [6.82, 6.95, 6.7]}, "O": {"largest_shift_A": 0.46, "mean_PBEsol_born_charge_along_a_b_c_e": [-3.14, -3.17, -3.1]}}, "framework's_bonds": {"ideal": 48, "lost": 0, "new": 0}, "valence_edge": {"over_the_mean_potential_at_the_oxygen_cores_eV": 122.38, "elements'_shares": {"O": 0.79, "Bi": 0.16}}, "conduction_edge": {"over_the_mean_potential_at_the_oxygen_cores_eV": 124.81, "elements'_shares": {"Ti": 0.94}}}, "changes": {"from": "perovskite CaTiO₃, stress-free", "1000 over the mean static permittivity": {"r²SCAN+rVV10": 2.0, "PBEsol": 3.4, "LDA": 0.9, "methods_agree_on_the_sign": "yes", "note": "In PBEsol this change is only an estimate, since a direction in the cell that it's compared with is too flat to resolve. With a force constant of 0.02 eV/Å² there, 1000 over that cell's permittivity is 0.2, but it could be from 0 to 0.9."}, "the permittivity between fields of ±1 MV/cm along the most polarisable axis": {"r²SCAN+rVV10": 1.0, "PBEsol": -11.0, "LDA": -7.0, "methods_agree_on_the_sign": "too close to tell"}, "the gap, in eV": {"r²SCAN+rVV10": -0.41, "PBEsol": -0.33, "LDA": -0.41, "HSE06": -0.56, "dielectric-dependent hybrid": -0.5, "methods_agree_on_the_sign": "yes"}}, "r²SCAN+rVV10_structure": {"cell_A": [[7.631, 0.0, -0.064], [0.0, 7.617, 0.0], [-0.064, 0.0, 7.657]], "fractional_positions": {"Ca": "0.9751 0.0000 0.0177; 0.0256 0.5000 0.9848; 0.0166 0.5000 0.4796; 0.4820 0.0000 0.0299; 0.4735 0.0000 0.5161; 0.5224 0.5000 0.4827", "Bi": "0.9795 0.0000 0.5306", "Na": "0.5106 0.5000 0.9865", "Ti": "0.2481 0.2513 0.2505; 0.2552 0.2528 0.7589; 0.2481 0.7487 0.2505; 0.2552 0.7472 0.7589; 0.7474 0.2551 0.2515; 0.7419 0.2542 0.7596; 0.7474 0.7449 0.2515; 0.7419 0.7458 0.7596", "O": "0.2885 0.2862 0.9987; 0.0005 0.2894 0.2060; 0.2216 0.0000 0.2043; 0.2104 0.2121 0.4974; 0.0015 0.2068 0.7858; 0.3006 0.0000 0.7775; 0.2885 0.7138 0.9987; 0.0005 0.7106 0.2060; 0.2770 0.5000 0.2978; 0.2104 0.7879 0.4974; 0.0015 0.7932 0.7858; 0.2032 0.5000 0.7217; 0.7131 0.2037 0.9965; 0.5013 0.2099 0.2880; 0.7983 0.0000 0.2777; 0.7924 0.2888 0.4965; 0.5010 0.2859 0.7013; 0.7216 0.0000 0.6974; 0.7131 0.7963 0.9965; 0.5013 0.7901 0.2880; 0.7060 0.5000 0.2211; 0.7924 0.7112 0.4965; 0.5010 0.7141 0.7013; 0.7835 0.5000 0.7932"}}, "notes_on_the_results": {"doubts": ["In r²SCAN+rVV10, PBEsol and the LDA the cell is polar, so its permittivity may be a frozen ferroelectric's, and far from that at room temperature."]}, "run_times": ["a search with the learned potential PET-MAD (40 atoms): 255 s on 16 vCPUs (AMD EPYC).", "PBEsol relaxation in VASP, 4 runs (40 atoms): 274 to 593 s each on 32 vCPUs (AMD EPYC, Intel Xeon).", "PBEsol forces on displaced atoms in VASP, 8 runs (40 atoms): 1,114 to 2,220 s each on 32 vCPUs (AMD EPYC, Intel Xeon).", "r²SCAN+rVV10 relaxation in VASP, 2 runs (40 atoms): 817 to 1,891 s each on 32 vCPUs (AMD EPYC, Intel Xeon).", "PBEsol permittivity and Born charges by perturbation theory in VASP, 2 runs (40 atoms): 2,111 to 2,350 s each on 32 vCPUs (AMD EPYC).", "r²SCAN+rVV10 forces on displaced atoms in VASP, 6 runs (40 atoms): 923 to 1,252 s each on 32 vCPUs (AMD EPYC, Intel Xeon).", "r²SCAN+rVV10 forces on a crystal that slides across the grid in VASP, 2 runs (40 atoms): 260 to 1,837 s each on 16 vCPUs (AMD EPYC).", "r²SCAN+rVV10 relaxation under constant forces in VASP, 3 runs (40 atoms): 1,159 to 1,344 s each on 32 vCPUs (AMD EPYC, Intel Xeon).", "r²SCAN+rVV10 levels on a fine mesh in VASP (40 atoms): 753 s on 32 vCPUs (AMD EPYC).", "PBEsol relaxation under constant forces in VASP (40 atoms): 1,042 s on 32 vCPUs (AMD EPYC).", "PBEsol levels on a fine mesh in VASP, 2 runs (40 atoms): 500 to 537 s each on 32 vCPUs (AMD EPYC).", "LDA relaxation in VASP (40 atoms): 730 s on 32 vCPUs (AMD EPYC).", "LDA forces on displaced atoms in VASP, 3 runs (40 atoms): 294 to 1,543 s each on 32 vCPUs (AMD EPYC, Intel Xeon).", "LDA permittivity and Born charges by perturbation theory in VASP (40 atoms): 2,267 s on 32 vCPUs (Intel Xeon).", "LDA relaxation under constant forces in VASP (40 atoms): 364 s on 32 vCPUs (Intel Xeon).", "LDA levels on a fine mesh in VASP (40 atoms): 320 s on 32 vCPUs (Intel Xeon).", "HSE06 single point in VASP (40 atoms): 646 s on 32 vCPUs (Intel Xeon).", "dielectric-dependent hybrid single point in VASP (40 atoms): 682 s on 32 vCPUs (Intel Xeon)."]}